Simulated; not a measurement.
{"guest": "F", "face": "ε-TaN(10-11)", "about": "F on the face and between the atoms under it. That bears on whether it gathers at the face of a growing film of TaN, or is buried in it. The face was cut from the crystal with a = 5.21, c = 2.91 Å, with N outermost.", "coverage": "4 F atoms in the cell, or 4.8 on each nm². One goes under the face while the others stay on their sites.", "method": "Plane-wave PAW DFT in VASP 6.6.1, with its usual datasets at 450 eV. rev-vdW-DF2 made the structures, from the proposals of the learned potential PET-MAD. RPBE, BEEF-vdW and r²SCAN+rVV10 are single points on those, with all lengths scaled to each one's own lattice. The face is an ideal one, in a small cell with no other defect, and energies are electronic unless they say otherwise. The slab is Ta45N45, 11.6 Å thick with its lowest 33 atoms held, in a cell of 0.84 nm² by 25.2 Å. Its k-mesh is 2×2 shifted for structures and 4×4 shifted for energies, which are extrapolated from a Gaussian smearing of 0.2 eV, and have a dipole correction. The slab's runs have no spin, and each state was tested for a magnet from one start in rev-vdW-DF2. Against rev-vdW-DF2's, lengths are +0.8% in RPBE, +0.4% in BEEF-vdW, -0.2% in r²SCAN+rVV10. A depth is measured from the surface that a ball of radius 4 Å traces as it rolls over the film's nuclei. An atom is on the face where that is negative, shallow down to 2.15 Å, and deep from there to 4.3 Å.", "search": "PET-MAD relaxed 64 layers on the lone atom's sites, and DFT 3 of them. The layer is the lowest whose atoms all stay apart and on the face. The atom that goes under is PET-MAD's most weakly bound, among those whose removal moves no other by over 0.9 Å, if there are any. PET-MAD relaxed 413 starts of that atom, on the face and under it, and found 12 minima that leave the other atoms on their sites. DFT relaxed the lowest few of each zone. A zone's state is the lowest that ended there. Any structure in which whole planes of the film had slid was set aside, even if lower, since these values are for the unfaulted film. PET-MAD then tried 96 bands between near minima, and 48 pushes of the atom. A top is the highest saddle that DFT converged on the lowest route that was found between two states, and was followed down on both sides. A route may begin at any site on the face whose depth is less than −0.8 Å, since moves along the face are taken to be easier. A lower state or route may exist, and a hop this near the face needn't have the bulk's barrier.", "known_errors": ["Our check against measurements, mostly quoted ones, had only lone atoms in pure metals, with no halogen and only two on a lattice site. It added the interstitials' zero-point energies. For the deepest H's energy against the enthalpy of solution in the bulk, in 14 cases (H), rev-vdW-DF2 was off by a mean 0.11 eV (24% of their mean size), and by 21% in the changes between them, which met our mark. The first figure is 42% in RPBE, 52% in BEEF-vdW and 23% in r²SCAN+rVV10. For the face's state against the deepest, beside the enthalpy of segregation, in 15 cases (C, S, Si and H), rev-vdW-DF2 was off by a mean 0.29 eV (23% of their mean size), and by 56% in the changes between them, which missed our mark. The first figure is 25% in RPBE, 25% in BEEF-vdW and 30% in r²SCAN+rVV10. Those on a lattice site were off by 0.70 eV (50%) and 0.75 eV (79%), against measurements that we had marked beforehand as weak.", "For the barriers against measured ones, most of which are of diffusion in the bulk and were set beside the inner hop's, in 15 cases (C, H, N and O), rev-vdW-DF2 was off by a mean 0.24 eV (18% of their mean size), and by 34% in the changes between them, which missed our mark. The first figure is 17% in RPBE, 19% in BEEF-vdW and 19% in r²SCAN+rVV10.", "In random samples, the differences between a case's states and tops moved by a mean 0.01 eV (1% of their mean size) and at most 0.10 eV, in 174 cases, with two more k-points each way in rev-vdW-DF2. Lone atoms' formation energies then moved by a mean 0.01 eV (1% of their mean size) and at most 0.14 eV, in 171 cases. The Bader charges' grid wasn't tested.", "Our DFT code, a second code with its own datasets, differed on the energies between states and tops by a mean 0.02 eV (1% of their mean size) and at most 0.14 eV, in 122 cases, and in r²SCAN+rVV10 by a mean 0.02 eV (1% of their mean size) and at most 0.15 eV, in 122 cases. It didn't repeat the formation energies.", "On lattice sites, a larger slab moved those differences in rev-vdW-DF2 by a mean 0.11 eV (13% of their mean size) and at most 0.53 eV, in 18 cases, and the formation energies by a mean 0.09 eV (5% of their mean size) and at most 0.59 eV, in 20 cases.", "Between the atoms, a larger slab moved those differences in rev-vdW-DF2 by a mean 0.08 eV (4% of their mean size) and at most 0.37 eV, in 9 cases, and the formation energies by a mean 0.05 eV (4% of their mean size) and at most 0.20 eV, in 9 cases.", "With three times the starts, on the same potential, 1 of 119 states and 1 of 15 tops were new or over 0.05 eV lower."], "states": {"on the face": {"mean_formation_energy_eV": {"from": "HF less ½ H2, in the gas", "rev-vdW-DF2": -2.26, "RPBE": -2.01, "BEEF-vdW": -2.25, "r²SCAN+rVV10": -2.44, "range": "0.43 eV, 19% of their mean size", "signs": "agree"}, "in_rev-vdW-DF2": {"depth_Å": -1.51, "height_over_the_clean_face's_outermost_atoms_Å": 0.54, "nearest_neighbours_Å": {"Ta": [2.09, 2.14], "F": [2.54]}, "nearest_other_guest_Å": 2.54, "bader_charge_e": -0.71, "largest_move_of_a_film_atom_Å": 0.22, "strain_energy_of_the_film_without_its_guests_on_the_structures_mesh_eV": 1.03, "wavenumbers_cm-1": "191 363 432", "it_and_its_neighbours_Å": "F 0.00 0.00 0.54; Ta 1.09 -0.19 -1.23; Ta -1.93 0.21 -0.37; F -2.36 -0.41 1.38; F 3.43 2.40 1.30; F 2.59 -3.59 1.27"}}, "shallow": {"energy_over_that_on_the_face_eV": {"rev-vdW-DF2": 3.79, "RPBE": 4.05, "BEEF-vdW": 3.91, "r²SCAN+rVV10": 3.74, "range": "0.31 eV, 8% of their mean size", "signs": "agree"}, "in_rev-vdW-DF2": {"depth_Å": 1.46, "height_over_the_clean_face's_outermost_atoms_Å": -2.1, "nearest_neighbours_Å": {"Ta": [2.07, 2.07, 2.09, 2.15], "N": [2.33, 2.33, 2.36, 2.36, 2.39, 2.41]}, "nearest_other_guest_Å": 4.15, "bader_charge_e": -0.75, "largest_move_of_a_film_atom_Å": 0.22, "strain_energy_of_the_film_without_its_guests_on_the_structures_mesh_eV": 1.69, "wavenumbers_cm-1": "501 521 557", "it_and_its_neighbours_Å": "F 0.00 0.00 -2.10; Ta 0.64 -1.49 -3.38; Ta 1.57 -0.27 -0.77; Ta -0.43 1.88 -2.92; Ta -1.90 -0.29 -1.15; N 0.62 0.39 -4.31; N 1.56 1.69 -1.70; N -0.16 -0.90 0.07; N -1.09 -2.08 -2.36; N -2.04 0.41 -3.27; N -1.20 1.73 -0.92; F -4.68 -0.52 1.43; F -0.16 -3.85 1.16; F 0.59 2.26 1.33"}}, "deep": {"energy_over_that_on_the_face_eV": {"rev-vdW-DF2": 3.29, "RPBE": 3.52, "BEEF-vdW": 3.38, "r²SCAN+rVV10": 3.24, "range": "0.28 eV, 8% of their mean size", "signs": "agree"}, "in_rev-vdW-DF2": {"depth_Å": 2.93, "height_over_the_clean_face's_outermost_atoms_Å": -3.9, "nearest_neighbours_Å": {"Ta": [2.08, 2.1, 2.11, 2.13], "N": [2.35, 2.35, 2.36, 2.36, 2.4, 2.45]}, "nearest_other_guest_Å": 5.24, "bader_charge_e": -0.76, "largest_move_of_a_film_atom_Å": 0.2, "strain_energy_of_the_film_without_its_guests_on_the_structures_mesh_eV": 1.63, "wavenumbers_cm-1": "498 518 535", "it_and_its_neighbours_Å": "F 0.00 0.00 -3.90; Ta 0.48 1.91 -3.24; Ta -0.48 0.53 -5.87; Ta 1.51 -1.46 -3.65; Ta -1.53 -0.99 -2.79; N -2.16 -0.14 -4.81; N -1.26 1.18 -2.29; N 2.17 0.67 -3.27; N 1.25 -0.66 -5.78; N -0.44 -2.33 -4.22; N 0.45 -1.07 -1.74; F 3.83 -3.35 1.35; F -4.71 2.49 1.32; F -0.42 -0.46 1.31"}}}, "barriers": {"rates": "By transition-state theory for one atom, at kT/h over the highest in free energy of the top and the two states, with no tunnelling or count of equivalent paths. Only that atom vibrates, harmonically and as in rev-vdW-DF2, with modes under 50 cm⁻¹ raised to that. At a top it has the two modes across its own motion.", "°C": [200, 300, 400], "from the face to the shallow state": {"route": "PET-MAD's route has 6 saddles, of which DFT tried the highest 4. DFT tried the tops of 2 routes.", "inward": {"barrier_eV": {"rev-vdW-DF2": 4.56, "RPBE": 4.27, "BEEF-vdW": 4.3, "r²SCAN+rVV10": 4.7, "range": "0.43 eV, 10% of their mean size"}, "rev-vdW-DF2_zero_point_change_to_the_top_eV": -0.02, "rev-vdW-DF2_prefactor_at_300_°C_per_s": "7.9e+12", "log10_rate_constant_per_s": {"rev-vdW-DF2": [-35.5, -27.0, -21.1], "RPBE": [-32.3, -24.4, -18.8], "BEEF-vdW": [-32.7, -24.7, -19.1], "r²SCAN+rVV10": [-37.0, -28.2, -22.1], "range": [4.7, 3.8, 3.3]}}, "outward": {"no_single_barrier_or_rate": "In rev-vdW-DF2 on the structures' mesh, the route passes a minimum 0.40 eV under this state, at a depth of 1.8 Å, from which it has to climb 1.16 eV. That minimum would hold the atom, and the top's height wouldn't give the time that this way takes.", "top_over_this_state_eV": {"rev-vdW-DF2": 0.77, "RPBE": 0.21, "BEEF-vdW": 0.39, "r²SCAN+rVV10": 0.96, "range": "0.75 eV, 129% of their mean size"}}, "top_in_rev-vdW-DF2": {"depth_Å": 0.28, "height_over_the_clean_face's_outermost_atoms_Å": -1.21, "nearest_neighbours_Å": {"Ta": [2.08, 2.28, 2.44], "N": [2.41]}, "nearest_other_guest_Å": 3.65, "bader_charge_e": -0.84, "largest_move_of_a_film_atom_Å": 2.81, "strain_energy_of_the_film_without_its_guests_on_the_structures_mesh_eV": 4.57, "wavenumbers_cm-1": "172 421", "it_and_its_neighbours_Å": "F 0.00 0.00 -1.21; Ta -0.30 -2.03 -0.86; Ta 1.96 1.16 -1.10; N 0.59 1.90 0.14; Ta -1.33 1.67 -0.02; F 3.27 -2.21 1.34; F 4.24 3.54 1.27; F -1.87 1.14 1.70"}, "minima_on_its_two_sides_in_rev-vdW-DF2": {"outer": {"is": "with one of the film's atoms moved by over 1.5 Å", "depth_Å": -1.51, "eV_against_the_top_on_the_structures_mesh": -1.54}, "inner": {"is": "with one of the film's atoms moved by over 1.5 Å", "depth_Å": 1.77, "eV_against_the_top_on_the_structures_mesh": -1.16}}}, "from the shallow state to the deep state": {"route": "PET-MAD's route has 5 saddles, of which DFT tried the highest 4. DFT tried the tops of 2 routes.", "inward": {"no_single_barrier_or_rate": "In rev-vdW-DF2 on the structures' mesh, the route passes a minimum 0.40 eV under this state, at a depth of 1.8 Å, from which it has to climb 1.18 eV. That minimum would hold the atom, and the top's height wouldn't give the time that this way takes.", "top_over_this_state_eV": {"rev-vdW-DF2": 0.81, "RPBE": 0.41, "BEEF-vdW": 0.57, "r²SCAN+rVV10": 0.89, "range": "0.48 eV, 72% of their mean size"}}, "outward": {"barrier_eV": {"rev-vdW-DF2": 1.31, "RPBE": 0.94, "BEEF-vdW": 1.11, "r²SCAN+rVV10": 1.39, "range": "0.45 eV, 38% of their mean size"}, "rev-vdW-DF2_zero_point_change_to_the_top_eV": -0.02, "rev-vdW-DF2_prefactor_at_300_°C_per_s": "7.9e+12", "log10_rate_constant_per_s": {"rev-vdW-DF2": [-0.8, 1.6, 3.3], "RPBE": [3.1, 4.8, 6.1], "BEEF-vdW": [1.3, 3.4, 4.8], "r²SCAN+rVV10": [-1.7, 0.9, 2.7], "range": [4.8, 3.9, 3.4]}}, "top_in_rev-vdW-DF2": {"depth_Å": 2.24, "height_over_the_clean_face's_outermost_atoms_Å": -2.88, "nearest_neighbours_Å": {"Ta": [2.01, 2.02, 2.17], "N": [2.25, 2.25]}, "nearest_other_guest_Å": 4.71, "bader_charge_e": -0.79, "largest_move_of_a_film_atom_Å": 1.48, "strain_energy_of_the_film_without_its_guests_on_the_structures_mesh_eV": 3.12, "wavenumbers_cm-1": "507 650", "it_and_its_neighbours_Å": "F 0.00 0.00 -2.88; Ta -1.90 -0.67 -2.80; Ta 1.38 -1.18 -3.76; Ta 0.23 2.13 -3.22; N 1.99 0.96 -3.28; N -1.56 1.49 -2.24; F 3.56 -3.00 1.38; F 4.51 2.90 1.36; F -1.31 0.33 1.63"}, "minima_on_its_two_sides_in_rev-vdW-DF2": {"outer": {"is": "with one of the film's atoms moved by over 1.5 Å", "depth_Å": 1.77, "eV_against_the_top_on_the_structures_mesh": -1.18}, "inner": {"is": "with one of the film's atoms moved by over 1.5 Å", "depth_Å": 3.24, "eV_against_the_top_on_the_structures_mesh": -0.46}}}}, "doubts": ["Some of these results are doubtful; see the notes after them."], "notes_on_the_results": {"doubts": ["The shallow state isn't the lowest that was found. A structure with one of the film's atoms moved by over 1.5 Å lies 0.40 eV lower, in rev-vdW-DF2 on the structures' mesh, and such structures weren't sought for themselves."]}, "run_times": ["rev-vdW-DF2 single points on a crystal at several volumes in VASP (6 atoms): 472 s on 16 vCPUs (AMD EPYC).", "RPBE single points on a crystal at several volumes in VASP (6 atoms): 100 s on 16 vCPUs (AMD EPYC).", "BEEF-vdW single points on a crystal at several volumes in VASP (6 atoms): 478 s on 16 vCPUs (AMD EPYC).", "r²SCAN+rVV10 single points on a crystal at several volumes in VASP (6 atoms): 345 s on 16 vCPUs (Intel Xeon).", "a search with the learned potential PET-MAD, 9 runs (90 to 94 atoms): 17 to 4,562 s each on 16 vCPUs (AMD EPYC, Intel Xeon).", "rev-vdW-DF2 relaxation of a slab in VASP, with the learned potential PET-MAD choosing the steps, 18 runs (90 to 94 atoms): 607 to 2,370 s each on 16 vCPUs (AMD EPYC, Intel Xeon).", "rev-vdW-DF2 single point on a slab in VASP, with Bader's charges by critic2, 8 runs (90 to 94 atoms): 1,023 to 1,417 s each on 16 vCPUs (AMD EPYC, Intel Xeon).", "RPBE, BEEF-vdW and r²SCAN+rVV10 single points on a slab in VASP, 6 runs (90 to 94 atoms): 4,583 to 7,630 s each on 16 vCPUs (AMD EPYC, Intel Xeon).", "rev-vdW-DF2 test for spin in VASP (90 atoms): 1,275 s on 16 vCPUs (Intel Xeon).", "rev-vdW-DF2 test for spin, force constants of a guest, and single point without it in VASP, 5 runs (94 atoms): 1,464 to 2,974 s each on 16 vCPUs (AMD EPYC, Intel Xeon).", "rev-vdW-DF2 search for a saddle in VASP, with the learned potential PET-MAD choosing the steps, 10 runs (94 atoms): 1,105 to 1,885 s each on 16 vCPUs (AMD EPYC, Intel Xeon).", "rev-vdW-DF2 relaxations from a saddle's two sides in VASP, with the learned potential PET-MAD choosing the steps, 2 runs (94 atoms): 2,638 to 4,206 s each on 16 vCPUs (AMD EPYC).", "rev-vdW-DF2 band between two minima in VASP, with the learned potential PET-MAD choosing the steps (94 atoms): 20,025 s on 32 vCPUs (AMD EPYC).", "rev-vdW-DF2 relaxation of a molecule, and its single points in four functionals, in VASP, 2 runs (2 atoms): 132 to 278 s each on 16 vCPUs (AMD EPYC, Intel Xeon)."]}